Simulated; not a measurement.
{"formula": "NbCuSi", "space_group": "I4/mmm", "property": "optical response and colour of a metal", "method": {"name": "r²SCAN", "program": "dft", "known_error": "In our tests on 21 metals, its reflectance near 633 nm missed the measured one by 4 percentage points in the median, but by 19 to 28 in copper, TiN and AuAl₂, and in an earlier test by 38 in VN."}, "notes": ["The spectrum is that of independent particles, without local fields or spin–orbit coupling. The free electrons' damping isn't calculated, but taken as 0.1 eV. The transitions between bands are smeared by 0.1 eV, and their lifetimes, which would smooth peaks and dips, are left out.", "A reflectance is a flat surface's at normal incidence, and the colour is that of its mirror reflection in daylight. They and ε are means over polarisations. The film is free-standing and has that mean ε, and the sunlight is AM1.5G. The sphere is far smaller than the wavelength, and a value for a range is a mean over photon energy.", "r²SCAN puts the filled d bands of Cu too high, so any transitions from them begin too low, in a true metal by some tenths of an eV.", "The lowest plasmon is taken as the first energy at which ε₁ rises through zero with an ε₂ under 2, or under 5 if that zero is sharp. The strongest peak of energy loss can lie far higher. Over 8 eV ε₁ often grazes zero, so the plasmon can be many eV wide, and another zero could have counted. Its energy hasn't been tested against measurement."], "values": {"unscreened_plasma_energy_of_free_electrons_eV": 3.05, "polarisation_of_plasmon_and_onset": "none, as they are those of the mean ε", "lowest_plasmon_eV": 19.52, "interband_onset_eV": null, "reflectance_percent": {"450 nm": 48, "550 nm": 51, "633 nm": 52, "650 nm": 52}, "permittivity_at_633_nm": {"ε1": 4.2, "ε2": 21}, "interband_ε2": {"0.5 eV": 38, "0.75 eV": 44, "1 eV": 45, "1.25 eV": 34, "1.5 eV": 26, "2 eV": 20, "3 eV": 17, "5 eV": 9.8}, "colour_CIELAB": {"L*": 76, "a*": -1, "b*": 2, "C*": 2}, "sunlight_absorbed_by_an_opaque_piece_percent": 45, "daylight_through_a_10_nm_film_percent": 22, "width_of_hyperbolic_range_eV": 0.0, "absorption_of_a_small_sphere_in_water_um2_per_um3": {"400 to 700 nm": 12, "700 to 1350 nm": 4.6}, "mean_interband_ε2_from_800_to_2500_nm": 38}, "structure": {"cell": {"a": 3.579, "c": 13.073}, "sites": [["Nb", "4e", 0, 0, 0.1776], ["Cu", "4c", 0, 0.5, 0], ["Si", "4e", 0, 0, 0.3768]], "relaxed_in": "r²SCAN", "starting_structure": "a calculated one from the Alexandria database"}, "ground_state": {"method": "r²SCAN", "program": "dft", "energy_above_hull_meV_per_atom": 20, "magnetic_order": "none"}, "notes_on_the_results": {"notes": ["The free electrons' plasma energy is 3.05 eV (3.1 across c and 3.0 along c). The mean ε₁ first rises through zero at 0.40 eV, but with an ε₂ of 51 that is too damped to count as a plasmon. The lowest zero that is sharp, or has little loss, is the plasmon at 19.52 eV.", "Up to 8 eV, the mean ε₂ of the transitions between bands has a local peak of 47 at 0.9 eV. It is already over 1 at 0.3 eV, the lowest energy that is looked at, so no onset is given. A clear window, in which it stays under 1 just above the plasmon, is looked for only where the plasmon lies under 5 eV.", "The absorption of a small sphere of it in water has no strong, clear peak between 0.5 and 5 eV, but rises to 51 μm² per μm³ by 5 eV. The sphere's plasmon needs ε₁ near −3.5 and a small ε₂.", "From 6.55 eV to 7.66 eV, ε₁ is negative for one polarisation and positive for another, and that is the widest of several such stretches. But to count as hyperbolic it has to be larger in size than ε₂ in both, and no such range is 0.05 eV wide. Within that stretch it comes nearest at 7.24 eV, where ε is −1.8 + 7.9i across c and 2.6 + 8.2i along c.", "The remaining notes are on the crystal's structure and ground state.", "The crystal lies 20 meV per atom above another structure of this formula, one from OQMD in space group P4/nmm."]}, "run_times": {"this_property": ["r²SCAN single point with independent-particle optics (6 atoms, 800 k-points, 400-point k-mesh for the optics, 74 bands, k·p interpolation between the k-points): 38 s on 4 vCPUs (AMD EPYC)."]}}